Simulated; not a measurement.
{"formula": "Ti3Mo2", "space_group": "R-3m", "property": "relaxed structure and formation energy", "method": {"name": "r²SCAN", "program": "dft", "known_error": "On alloys and other crystals with few anions or none in our tests, it missed measured formation enthalpies by 0.05 eV per atom and volumes by 1.5% on average. Its competing phases and elements may have used any of our builds. Put on one zero, their energies agreed within 0.13 meV per atom in nine of ten, but about one magnetic run in fifty ended in another state."}, "notes": ["A learned potential took the relaxation's first steps, and DFT finished it. No distortion of lower symmetry was looked for, except any that an order of spins or orbitals brings, so the crystal may be unstable against one.", "The hull is built from a list of measured and predicted phases of these elements, in the same method. Most of those were relaxed by a learned potential and then loosely by DFT, which in a few left the potential's cell as it was.", "In our tests the cohesive energies of 22 transition metals missed by 0.4 eV per atom on average, and a compound carries its elements' errors in proportion.", "The states at the Fermi level are averaged over about 0.1 eV.", "A label such as Ti1 counts that element's sites, in the structure's order.", "The formation energy is relative to ω-Ti (lower in r²SCAN than its usual form) and bcc Mo."], "values": {"formation_energy_eV_per_atom": -0.101, "energy_above_hull_meV_per_atom": 0, "cohesive_energy_eV_per_atom": 5.16, "band_gap_eV": 0.0, "states_at_fermi_level_per_eV_per_atom": 1.16, "unenhanced_sommerfeld_coefficient_mJ_per_K2_per_mol_of_atoms": 2.73, "density_g_per_cm3": 6.87, "volume_Å3_per_atom": 16.21, "magnetic_order": "none", "dimensions_of_bonding": 3, "is_polar": false, "nearest_neighbours_Å": {"Mo–Mo": 2.53, "Ti–Mo": 2.67}, "neighbours": {"Ti1": "6 Mo at 2.80 Å and 8 Ti (2 at 2.94 and 6 at 3.10 Å)", "Ti2": "7 Mo (3 at 2.67, 1 at 2.74 and 3 at 3.21 Å) and 7 Ti (3 at 2.88, 1 at 2.94 and 3 at 3.10 Å)", "Mo": "4 Mo (1 at 2.53 and 3 at 3.34 Å) and 10 Ti (7 at 2.67 to 2.80 and 3 at 3.21 Å)"}, "lowest_mixture_of_other_formulas": [{"formula": "Ti2Mo", "space_group": "C2/m", "share_of_atoms": 0.8, "formation_energy_eV_per_atom": -0.087, "structure_is_by_analogy": true}, {"formula": "TiMo2", "space_group": "I4/mmm", "share_of_atoms": 0.2, "formation_energy_eV_per_atom": -0.147, "structure_is_from": "OQMD"}], "energy_above_that_mixture_meV_per_atom": -2}, "measured": ["Measured on Ti0.6Mo0.4 (alloy, Im-3m): Sommerfeld coefficient 6.1 mJ/(K²·mol of atoms) (quenched, nominal composition, low-temperature specific heat)."], "structure": {"cell": {"a": 4.497, "c": 13.881}, "sites": [["Ti", "3a", 0, 0, 0], ["Ti", "6c", 0, 0, 0.2116], ["Mo", "6c", 0, 0, 0.409]], "relaxed_in": "r²SCAN", "before_relaxation": {"source": "a guess, made by putting other elements into another crystal's structure, and relaxing or resizing it with learned potentials", "space_group": "R-3m", "cell": {"a": 4.512, "c": 13.966}, "sites": [["Ti", "3a", 0, 0, 0], ["Ti", "6c", 0, 0, 0.2148], ["Mo", "6c", 0, 0, 0.4085]]}}, "notes_on_the_results": {"notes": ["Learned potentials relaxed some other structures of this formula and put them higher, and DFT didn't calculate them. The nearest is in space group I4/mmm, and is estimated to lie about 70 meV per atom higher.", "The relaxed crystal is itself among the listed phases, one built by analogy with a form of Ti₃VMo.", "No lower state came from starting with parallel or opposed spins."]}, "run_times": {"relaxation_and_ground_state": ["The learned potential PET-MAD, first guess at the structure, which DFT may not use (5 atoms): 10 s on 4 vCPUs (Intel Xeon).", "r²SCAN single point, 15 runs: from 5 s (5 atoms, 432 k-points, light settings) to 15 s (10 atoms, 256 k-points, spin-polarised, light settings) on 4 vCPUs (AMD EPYC), summing to 2.4 min.", "r²SCAN single point, 2 runs (10 atoms, spin-polarised, light settings): 10 s (216 k-points) and 11 s (256 k-points) on 16 vCPUs (AMD EPYC).", "r²SCAN relaxation (5 atoms, 448 k-points, 6 steps): 13 s on 4 vCPUs (AMD EPYC).", "r²SCAN single point with band energies (5 atoms, 675 k-points, bands at 292 k-points): 15 s on 4 vCPUs (AMD EPYC).", "Together these used 18 vCPU-minutes."]}}